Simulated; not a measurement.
{"formula": "SrMoO4", "space_group": "I4_1/a", "property": "core-level binding energy in X-ray photoemission", "of": {"line": "O 1s"}, "method": {"name": "HSE06 without the valence electrons' spin–orbit coupling, with a core electron taken out of one atom in a supercell of 96 atoms, and the valence electrons relaxed (ΔSCF)", "program": "dft", "known_error": "In our tests without moments, this calculation in HSE06 missed 25 measured lines of B to Ti by 0.45 eV on average, mostly on the low side."}, "notes": ["The hole leaves the supercell charged. The DFT code adds 0.53 eV for its periodic images, with the electrons' permittivity of 3.5 that it gives in r²SCAN.", "Counted from the valence band's top, an energy tells as much of that top as of the atom's charge, and a spectrum that is counted from the Fermi level would lie higher.", "The energies are the calculation's own, with no measured line to set their scale. In the supercell, the DFT code's search for a lower state of the electrons was off. Satellites, vibrations and surfaces are left out.", "The remaining notes are on the crystal's structure and ground state.", "In a wide-gap oxide of Ti, V, Nb, Ta, Mo or W, the gap in r²SCAN is typically 0 to 15% below the measured edge of absorption, by our tests."], "caution": "The crystal's structure or ground state is in some doubt; see the notes after the results.", "structure": {"origin_choice": 2, "cell": {"a": 5.411, "c": 11.984}, "sites": [["Sr", "4a", 0, 0.25, 0.125], ["Mo", "4b", 0, 0.25, 0.625], ["O", "16f", 0.1379, 0.0137, 0.7065]], "relaxed_in": "r²SCAN", "starting_structure": "a measured one from the Crystallography Open Database"}, "values": {"binding_energy_from_the_valence_band_top_eV": 526.53, "counted_from": "the valence band's top"}, "ground_state": {"method": "r²SCAN", "program": "dft", "energy_above_hull_meV_per_atom": 0, "magnetic_order": "none"}, "notes_on_the_results": {"notes": ["The same calculation in plain r²SCAN gives 527.94 eV. Part of that difference is the core's own, and alike in all of the element's crystals.", "The remaining notes are on the crystal's structure and ground state.", "Learned potentials relaxed some other structures of this formula and put them higher, and DFT didn't calculate them, so one may still be lower."]}, "run_times": {"this_property": ["HSE06 single point (12 atoms, 72 k-points): 14 s on 16 vCPUs (AMD EPYC).", "r²SCAN DFPT permittivity and Born charges with their ground state (12 atoms, 75 k-points, 75-point k-mesh for the density and further k-points of its own for the field's response): 7 s on 16 vCPUs (AMD EPYC).", "pydefect, image-charge correction: 1 s on 4 vCPUs (AMD EPYC).", "HSE06 ΔSCF core-level binding energy from a ground state and a spin-polarised core-hole run (96 atoms, 9 k-points): 84 min on 32 vCPUs (Intel Xeon).", "r²SCAN single point (12 atoms, 72 k-points): 6 s on 4 vCPUs (AMD EPYC).", "r²SCAN ΔSCF core-level binding energy from a ground state and a spin-polarised core-hole run (96 atoms, 9 k-points): 4.6 min on 16 vCPUs (AMD EPYC).", "Together these used 46 vCPU-hours."]}}